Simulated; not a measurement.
{"formula": "Cs2KBi2Cl9", "space_group": "P321", "property": "relaxed structure and formation energy", "method": {"name": "r²SCAN+rVV10", "program": "dft"}, "notes": ["A learned potential took the relaxation's first steps, and DFT finished it. No distortion of lower symmetry was looked for, except any that an order of spins or orbitals brings, so the crystal may be unstable against one.", "The values with spin–orbit coupling rest on a further run, with no atom moved. All the others leave it out. In our tests on four compounds of Pb, formation energies lay 0.12 eV per atom below measured enthalpies on average without the coupling, and 0.03 below with it.", "The hull is built from a list of measured and predicted phases of these elements, in the same method. Most of those were relaxed by a learned potential and then loosely by DFT, which in a few left the potential's cell as it was.", "Without spin–orbit coupling, which lowers free atoms of Tl, Pb, Bi and Po, the cohesive energy is too high.", "A label such as Cl1 counts that element's sites, in the structure's order.", "The formation energy is relative to bcc Cs, bcc K, rhombohedral Bi and Cl₂ molecules.", "Our list of phases has no other structure of this formula, so none was compared.", "Without spin–orbit coupling, the gap in r²SCAN+rVV10 of a compound of Pb, Bi or Po can be far wider than the real one, as it is in PbTe and Bi₂Te₃.", "With spin–orbit coupling a gap in r²SCAN+rVV10 is usually too narrow, so it needn't be nearer the real one than the gap without."], "values": {"formation_energy_eV_per_atom": -1.754, "energy_above_hull_meV_per_atom": 28, "cohesive_energy_eV_per_atom": 3.14, "band_gap_eV": 3.62, "gap_is_direct": true, "least_direct_gap_eV": 3.62, "density_g_per_cm3": 3.79, "volume_Å3_per_atom": 32.61, "magnetic_order": "none", "formation_energy_with_spin_orbit_eV_per_atom": -1.695, "band_gap_with_spin_orbit_eV": 2.51, "least_direct_gap_with_spin_orbit_eV": 2.66, "dimensions_of_bonding": 3, "is_polar": false, "nearest_neighbours_Å": {"Bi–Cl": 2.58, "K–Cl": 3.17, "Cs–Cl": 3.59}, "neighbours": {"Cs": "12 Cl (3 at 3.59, 3 at 3.72 and 6 at 3.91 Å) [CsCl₁₂ cuboctahedron]", "K": "9 Cl (3 at 3.17 and 6 at 3.82 Å) [3 more Cl at 4.33 Å]", "Bi": "6 Cl (3 at 2.58 and 3 at 2.84 Å)", "Cl1": "2 Bi at 2.84 Å (157° apart), 1 K at 3.17 Å and 2 Cs at 3.91 Å", "Cl2": "1 Bi at 2.58 Å, 3 Cs (1 at 3.59, 1 at 3.72 and 1 at 3.91 Å) and 1 K at 3.82 Å"}, "lowest_mixture_of_other_formulas": [{"formula": "Cs3Bi2Cl9", "space_group": "Pnma", "share_of_atoms": 0.625, "formation_energy_eV_per_atom": -1.798, "structure_is_from": "the Materials Project"}, {"formula": "K2BiCl5", "space_group": "Pnma", "share_of_atoms": 0.286, "formation_energy_eV_per_atom": -1.835, "structure_is_from": "Alexandria"}, {"formula": "CsBi2Cl7", "space_group": "Pnma", "share_of_atoms": 0.089, "formation_energy_eV_per_atom": -1.507, "structure_is_by_analogy": true}], "energy_above_that_mixture_meV_per_atom": 28}, "structure": {"cell": {"a": 7.504, "c": 9.363}, "sites": [["Cs", "2d", "1/3", "2/3", 0.3421], ["K", "1a", 0, 0, 0], ["Bi", "2d", "1/3", "2/3", 0.8132], ["Cl", "3e", 0.423, 0, 0], ["Cl", "6g", 0.1456, 0.8123, 0.6642]], "relaxed_in": "r²SCAN+rVV10", "before_relaxation": {"source": "a calculated one, made by putting other elements into a structure from the Materials Project or the Crystallography Open Database and relaxing it with the learned potential PET-OMat", "space_group": "P321", "cell": {"a": 7.787, "c": 9.697}, "sites": [["Cs", "2d", "1/3", "2/3", 0.353], ["K", "1a", 0, 0, 0], ["Bi", "2d", "1/3", "2/3", 0.8276], ["Cl", "3e", 0.4093, 0, 0], ["Cl", "6g", 0.1322, 0.7827, 0.6779]]}}, "notes_on_the_results": {"notes": ["Through its 6 Cl, Bi shares corners with 3 Bi (Bi–Cl–Bi 157°). That count leaves out Cs and K.", "No moments survive from a start with parallel spins.", "The band gap is direct, at Γ."], "on_the_method": {"known_error": "On compounds with a large volume per atom in our tests, it missed measured formation enthalpies by 0.06 eV per atom and volumes by 1.7% on average. Its competing phases and elements may have used any of our builds. Put on one zero, their energies agreed within 0.13 meV per atom in nine of ten, but about one magnetic run in fifty ended in another state."}}, "run_times": {"relaxation_and_ground_state": ["The learned potential PET-MAD, first guess at the structure, which DFT may not use (14 atoms): 12 s on 4 vCPUs (Intel Xeon).", "r²SCAN+rVV10 single point, 3 runs (14 atoms): from 13 s (100 k-points) to 25 s (18 k-points, spin-polarised) on 4 vCPUs, summing to 55 s.", "r²SCAN+rVV10 relaxation (14 atoms, 18 k-points, 7 steps): 16 s on 4 vCPUs (Intel Xeon 6975P-C).", "r²SCAN+rVV10 single point with band energies, 2 runs (14 atoms, 18 k-points): 18 s (bands at 24 k-points) and 19 s (bands at 14 k-points) on 4 vCPUs (Intel Xeon 6975P-C).", "r²SCAN+rVV10+SOC single point with band energies (14 atoms, 18 k-points, bands at 10 k-points): 26 s on 4 vCPUs (Intel Xeon 6975P-C).", "r²SCAN+rVV10+SOC single point with band energies (14 atoms, 18 k-points, with a search for the band edges over many further k-points): 11 s on 16 vCPUs (AMD EPYC).", "Together these used 13 vCPU-minutes."]}}